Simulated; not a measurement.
{"formula": "CaCO3", "space_group": "R-3c", "property": "the elastic constants, and the bulk, shear and Young's moduli", "method": {"name": "small strains, starting from the crystal as relaxed in PBEsol", "program": "our DFT code", "run_in": "PBEsol", "as_run": ["Our DFT code strained the relaxed crystal, in PBEsol."], "by_quantity": ["bulk modulus: PBEsol, Hill's mean"], "in_general": "The cell is strained slightly along each independent direction, its atoms are relaxed, and the elastic constants are read from the stresses, in the ground state's own method and magnetic order. The moduli are Hill's means for a dense polycrystal at 0 K. They say how a perfect crystal gives at first, and nothing of when it yields or breaks. Our DFT code, VASP or ABINIT gives the forces and stresses, and our own scripts fit the constants to them. Outside our DFT code they also relax the atoms, and they correct VASP's stress for its cutoff."}, "notes": ["Our DFT code strained the relaxed crystal, in PBEsol."], "structure": {"cell": {"a": 4.994, "c": 16.881}, "sites": [["Ca", "6b", 0, 0, 0], ["C", "6a", 0, 0, 0.25], ["O", "18e", 0.2584, 0, 0.25]], "relaxed_in": "PBEsol", "starting_structure": "a measured one from the Crystallography Open Database"}, "values": {"bulk_modulus_in_GPa": 81, "shear_modulus_in_GPa": 32, "Young's_modulus_in_GPa": 86}, "notes_on_the_results": {"notes": ["Elastic constants in GPa (atoms relaxed under strains of about 1%, x along a and y in the plane of a and b): C₁₁ = 156, C₁₂ = 64.2, C₁₃ = 59.0, C₃₃ = 86.1, C₄₄ = 34.2, C₁₄ = 20.1.", "A polycrystal, by Hill's mean: bulk modulus 80.6 GPa, shear modulus 32.4 GPa, Young's modulus 85.8 GPa, Poisson's ratio 0.32."]}, "run_times": {"this_calculation": ["Our DFT code, PBEsol relaxation in a fixed cell for the elastic constants, 5 runs (10 atoms, 196 k-points): from 3 s (2 steps) to 13 s (5 steps) on 4 vCPUs (AMD EPYC), summing to 54 s."]}}